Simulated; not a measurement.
{"formula": "Sr3Zn2Al4", "space_group": "P-6m2", "property": "Bader charges", "method": {"name": "r²SCAN, with Bader's analysis of the density", "program": "our DFT code", "known_error": "In our tests on over 100 crystals, our DFT code's and VASP's mean charges of an element differed by 0.01 e in the median, and by about 0.3 e at most, in perchlorates, where our DFT code's match a calculation with all the electrons."}, "notes": ["Sites are numbered by element in the order of the structure's list, and are given only where an element's atoms differ by 0.05 e or more.", "A Bader charge is not an oxidation state: in a salt it's usually smaller, and in an alloy it also counts how the atoms share the space.", "Our own script averages the atoms' charges, and gives any maximum of the density on a bond between two like atoms of a non-metal or metalloid to those atoms.", "Electrons between the atoms, as in an electride, count as an atom's unless the density has a maximum there."], "values": {"mean_charges_e": {"Sr": 1.34, "Zn": -0.85, "Al": -0.58}, "charges_of_unlike_sites_e": {"Zn1": -0.65, "Zn2": -0.6, "Zn3": -1.07, "Al1": -0.66, "Al2": -0.67, "Al3": -0.69, "Al4": -0.69, "Al5": -0.27}, "mean_basin_volumes_Å3": {"Sr": 20.6, "Zn": 28.1, "Al": 29.8}}, "structure": {"cell": {"a": 4.599, "c": 25.915}, "sites": [["Sr", "2g", 0, 0, 0.0799], ["Sr", "2g", 0, 0, 0.253], ["Sr", "2g", 0, 0, 0.4132], ["Zn", "1c", "1/3", "2/3", 0], ["Zn", "1e", "2/3", "1/3", 0], ["Zn", "2h", "1/3", "2/3", 0.3337], ["Al", "1d", "1/3", "2/3", 0.5], ["Al", "1f", "2/3", "1/3", 0.5], ["Al", "2h", "1/3", "2/3", 0.1638], ["Al", "2i", "2/3", "1/3", 0.1684], ["Al", "2i", "2/3", "1/3", 0.3324]], "relaxed_in": "r²SCAN", "starting_structure": "a calculated one from the Alexandria database"}, "ground_state": {"method": "r²SCAN", "program": "our DFT code", "energy_above_hull_meV_per_atom": 46, "magnetic_order": "none"}, "run_times": {"this_property": ["Our DFT code, r²SCAN single point with Bader charges (18 atoms, 242 k-points): 17 s on 16 vCPUs (AMD EPYC)."]}}